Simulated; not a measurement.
{"formula": "Na2CeAcSe4", "space_group": "P2/m", "property": "magnetic ground state among collinear orders", "method": {"name": "r²SCAN+rVV10", "program": "dft", "known_error": "On compounds of Ce, Yb and the actinides in our tests, it told rightly whether a magnet has a net moment or is an antiferromagnet in 29 of 41, and gave moments to 30 of 43 that have no magnetic order."}, "notes": ["The moments are spins alone, and a site's is that within a sphere whose radius is about 0.4 of its atom's shortest bond.", "The values with spin–orbit coupling rest on a further run, with no atom moved and the spins started along c. All the others leave it out. A small change in Ce's spin doesn't show that the coupling matters little.", "r²SCAN leaves the 4f electron of trivalent Ce at the Fermi level, which can make an insulator a metal. A partly filled 4f shell has several states in r²SCAN, and a calculation can end in one that is up to 0.1 eV per atom above the lowest.", "The moment on Ce is the spin alone, without the orbital moment, which opposes the spin and is usually larger."], "caution": "Some of these results are doubtful; see the notes after them.", "structure": {"cell": {"a": 7.319, "b": 4.393, "c": 7.618, "beta": 110.34}, "sites": [["Na", "1a", 0, 0, 0], ["Na", "1f", 0, 0.5, 0.5], ["Ce", "1e", 0.5, 0.5, 0], ["Ac", "1g", 0.5, 0, 0.5], ["Se", "2m", 0.258, 0, 0.7611], ["Se", "2n", 0.253, 0.5, 0.2414]], "relaxed_in": "r²SCAN+rVV10", "starting_structure": "a calculated one from the Alexandria database"}, "values": {"magnetic_order": "antiferromagnetic", "kind_of_order_is_decided_in_this_method": false, "net_moment_μB_per_formula_unit": 0.0, "site_moments_μB": {"Ce": [1.02, -1.02]}, "with_spin_orbit": {"sizes_of_spin_moments_μB": {"Ce": 1.01}}, "without_it_on_the_same_k_points": {"sizes_of_spin_moments_μB": {"Ce": 1.02}}, "list_of_orders": [{"order": "the ground state's order (spins opposed in all of the Ce–Ce pairs at 4.39 Å, none at 7.32 Å and none at 7.62 Å)", "energy_meV_per_magnetic_atom": -0.4}, {"order": "spins opposed in all of the Ce–Ce pairs at 4.39 Å, all at 7.32 Å and none at 7.62 Å", "energy_meV_per_magnetic_atom": -0.4}, {"order": "spins opposed in all of the Ce–Ce pairs at 4.39 Å, none at 7.32 Å and all at 7.62 Å", "energy_meV_per_magnetic_atom": -0.3}, {"order": "spins opposed in all of the Ce–Ce pairs at 4.39 Å, all at 7.32 Å and all at 7.62 Å", "energy_meV_per_magnetic_atom": -0.2}, {"order": "parallel spins", "energy_meV_per_magnetic_atom": 0}]}, "ground_state": {"method": "r²SCAN+rVV10", "program": "dft", "energy_above_hull_meV_per_atom": 6}, "notes_on_the_results": {"notes": ["By their coarse meshes of k-points, the list's energies can be several meV off.", "The lowest orders that were compared lie within 1 meV per magnetic atom of each other, so in this method the crystal would order only below about 10 K, if at all, unless other pairs of spins couple more strongly.", "The magnetic order is undecided, since the lowest states are too close to rank with confidence. One of them has a net moment of 1.0 μB per formula unit, and the values are for another. Spins are opposed in all of the Ce–Ce pairs at 4.39 Å. The spins form alternating (010) layers, 4.4 Å apart.", "This is the lowest state found from nine collinear starts. The list's distances and energies, per Ce, are from rougher runs with fewer k-points, on the structure relaxed from parallel spins. With the full k-points, and relaxed only where that promised a gain, this state lies 0.4 meV per Ce below parallel spins. Relaxing this order promised next to no gain, so its structure is the one to which the parallel start relaxed. The gap depends on the order: in r²SCAN+rVV10 and on the same k-points, another state, with a net moment of 1.0 μB per formula unit, has a gap that is 0.09 eV narrower. The list leaves out further states, from 0.0 up.", "Beside the open 4f shell of trivalent Ce, the gap in r²SCAN+rVV10 usually opens at the 4f levels, and one of this size was typically a third of HSE06's in our tests."]}}